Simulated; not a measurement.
{"formula": "Ba2Pt2Au", "space_group": "C2/c", "property": "relaxed structure and formation energy", "method": {"name": "r²SCAN", "program": "our DFT code", "known_error": "On alloys and other crystals with few anions or none in our tests, it missed measured formation enthalpies by 0.05 eV per atom and volumes by 1.5% on average. Its competing phases and elements may have used any of our builds. Put on one zero, their energies agreed within 0.13 meV per atom in nine of ten, but about one magnetic run in fifty ended in another state."}, "notes": ["A learned potential took the relaxation's first steps, and DFT finished it. No distortion of lower symmetry was looked for, except any that an order of spins or orbitals brings, so the crystal may be unstable against one.", "The values with spin–orbit coupling rest on a further run, with no atom moved. All the others leave it out. In our tests on six compounds, our DFT code and VASP differed by 0.01 eV per atom on average in the coupling's effect on the formation energy.", "The hull is built from a list of measured and predicted phases of these elements, in the same method. Most of those were relaxed by a learned potential and then loosely by DFT, which in a few left the potential's cell as it was.", "In our tests the cohesive energies of 22 transition metals missed by 0.4 eV per atom on average, and a compound carries its elements' errors in proportion.", "The states at the Fermi level are averaged over about 0.1 eV.", "The formation energy is relative to bcc Ba, fcc Pt and fcc Au.", "Our list of phases has no other structure of this formula, so none was compared."], "values": {"formation_energy_eV_per_atom": -0.818, "energy_above_hull_meV_per_atom": 57, "cohesive_energy_eV_per_atom": 4.59, "band_gap_eV": 0.0, "states_at_fermi_level_per_eV_per_atom": 0.29, "unenhanced_sommerfeld_coefficient_mJ_per_K2_per_mol_of_atoms": 0.67, "density_g_per_cm3": 11.01, "volume_Å3_per_atom": 26.0, "magnetic_order": "none", "formation_energy_with_spin_orbit_eV_per_atom": -0.778, "band_gap_with_spin_orbit_eV": 0.0, "states_at_fermi_level_with_spin_orbit_per_eV_per_atom": 0.3, "dimensions_of_bonding": 3, "is_polar": false, "nearest_neighbours_Å": {"Pt–Pt": 2.75, "Pt–Au": 2.81, "Ba–Pt": 3.14}, "neighbours": {"Ba": "6 Pt at 3.14 to 3.46 Å, 4 Au at 3.40 to 3.78 Å and 5 Ba at 3.78 to 3.97 Å", "Pt": "2 Pt at 2.75 and 3.08 Å, 2 Au at 2.81 and 2.89 Å and 6 Ba at 3.14 to 3.46 Å", "Au": "4 Pt (2 at 2.81 and 2 at 2.89 Å) and 8 Ba at 3.40 to 3.78 Å [distorted icosahedron]"}, "lowest_mixture_of_other_formulas": [{"formula": "Ba2Pt3", "space_group": "Cmce", "share_of_atoms": 0.5, "formation_energy_eV_per_atom": -0.903, "structure_is_from": "OQMD"}, {"formula": "BaAu2", "space_group": "P6/mmm", "share_of_atoms": 0.3, "formation_energy_eV_per_atom": -0.816, "structure_is_from": "the Materials Project"}, {"formula": "BaPt", "space_group": "P6_3/mmc", "share_of_atoms": 0.2, "formation_energy_eV_per_atom": -0.893, "structure_is_from": "the Materials Project"}], "energy_above_that_mixture_meV_per_atom": 57}, "structure": {"cell": {"a": 9.998, "b": 5.988, "c": 8.942, "beta": 103.77}, "sites": [["Ba", "8f", 0.1503, 0.1418, 0.1535], ["Pt", "8f", 0.132, 0.3649, 0.5055], ["Au", "4e", 0, 0.6468, 0.25]], "relaxed_in": "r²SCAN", "before_relaxation": {"source": "a calculated one from the Alexandria database", "space_group": "C2/c", "cell": {"a": 10.187, "b": 6.063, "c": 8.973, "beta": 103.57}, "sites": [["Ba", "8f", 0.1502, 0.1418, 0.1528], ["Pt", "8f", 0.134, 0.3628, 0.5062], ["Au", "4e", 0, 0.6428, 0.25]]}}, "notes_on_the_results": {"notes": ["No lower state came from starting with parallel spins.", "It has no gap, as the valence and conduction bands overlap, by at least 0.67 eV.", "With spin–orbit coupling it has no gap, as the valence and conduction bands overlap by at least 0.51 eV. Without it there is none, as they overlap by at least 0.67 eV. The two overlaps come from different k-points, so a change in them needn't all be the coupling's."]}, "run_times": {"relaxation_and_ground_state": ["The learned potential PET-MAD, first guess at the structure, which DFT may not use (10 atoms): 14 s on 4 vCPUs (Intel Xeon).", "Our DFT code, r²SCAN single point, 2 runs (10 atoms): 10 s (42 k-points, spin-polarised) and 13 s (120 k-points, light settings) on 4 vCPUs.", "Our DFT code, r²SCAN single point, 3 runs (10 atoms): from 7 s to 13 s (both of those: 120 k-points, spin-polarised, light settings) on 16 vCPUs (Intel Xeon), summing to 32 s.", "Our DFT code, r²SCAN relaxation (10 atoms, 160 k-points, 5 steps): 15 s on 16 vCPUs (Intel Xeon).", "Our DFT code, r²SCAN single point with band energies, 3 runs (10 atoms, 192 k-points): from 6 s (bands at 23 k-points) to 24 s (bands at 232 k-points) on 16 vCPUs, summing to 38 s.", "Our DFT code, r²SCAN single point with density of states (10 atoms, 75 k-points, 600-point k-mesh for the density of states): 14 s on 16 vCPUs (Intel Xeon).", "Our DFT code, r²SCAN+SOC single point with density of states (10 atoms, 75 k-points, 600-point k-mesh for the density of states): 62 s on 16 vCPUs (Intel Xeon).", "Our DFT code, r²SCAN+SOC single point with band energies (10 atoms, 75 k-points, bands at 14 k-points): 9 s on 16 vCPUs (AMD EPYC).", "Together these used 48 vCPU-minutes."]}}